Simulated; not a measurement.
{"formula": "Bi2O2Se", "space_group": "I4/mmm", "property": "the electronic and static permittivities, Born charges and optical vibrations at Γ", "method": {"name": "the dielectric response, starting from the crystal as relaxed in B3LYP", "program": "our DFT code", "run_in": "B3LYP", "by_quantity": ["birefringence: B3LYP, of the electrons alone, at long wavelengths; in size", "refractive index: B3LYP, of the electrons alone, at long wavelengths"], "in_general": "Perturbation theory gives the electronic permittivity and, except in most magnets, the Born charges. Where it can't take the ground state's functional, another stands in. Harmonic vibrations give the ions' part. Against measurements, r²SCAN's electronic permittivity was typically 5% off (HSE06's 2%), at worst 31% high or 66% low, and the top frequency 3%. Across 120 crystals, r²SCAN's static permittivity was typically 4% off below 20, and 21% above. Our DFT code gives the electrons' response and force constants. A repeat uses VASP. Our own scripts take slopes where runs give only forces or Berry phases, impose symmetry and sum rules, find the modes, and apply Gonze and Lee's formulas."}, "caution": "Some of these results are doubtful; see the notes after them.", "values": {"electronic_permittivity": 10.3, "static_permittivity": null, "refractive_index": 3.209, "birefringence": 0.368, "lowest_optical_vibration_at_Γ_in_cm⁻¹": -51, "highest_vibration_at_Γ_without_the_longitudinal_shift_in_cm⁻¹": 420, "highest_vibration_at_Γ_with_the_longitudinal_shift_in_cm⁻¹": 508}, "structure": {"cell": {"a": 3.933, "c": 12.561}, "sites": [["Bi", "4e", 0, 0, 0.3504], ["O", "4d", 0, 0.5, 0.25], ["Se", "2a", 0, 0, 0]], "relaxed_in": "B3LYP", "starting_structure": "a calculated one from the Materials Project"}, "notes_on_the_results": {"notes": ["Our DFT code calculated the response to a field and the vibrations at Γ by perturbation theory in B3LYP, for the relaxed crystal. The field's k-mesh was a little too coarse. So the response is corrected by two thirds of the change that r²SCAN shows from that mesh to a converged one, since HSE06's electronic permittivity changed by about that share in our tests. Uncorrected, its mean is 10.18.", "Electronic permittivity ε∞, with the ions held: 11.07 in the plane of a and b and 8.76 along c, with a mean of 10.30. Well below the gap and above the vibrations, the mean gives a refractive index of 3.209, and the birefringence is 0.368, with the lower index for a field along c.", "Born charges in e, as means over directions: Bi +5.93, O −3.97, Se −3.92 (principal values −4.26, −4.26 and −3.24).", "The static permittivity is too unsure to count as a result. A vibration at Γ is imaginary, at 51i cm⁻¹, so in B3LYP the crystal would distort, unless zero-point motion or heat holds it. The ions' response holds only at a minimum. Moving the atoms along the vibration at 51i cm⁻¹ would lower the space group to Imm2 or Fmm2, or further, depending on how its components are combined. From the electrons and the real vibrations alone, the static permittivity would be 26.5 in the plane of a and b and 6389 along c, with a mean of 2147.", "Optical vibrations at Γ, without the longitudinal shift, in cm⁻¹: 51i* (×2), 7*, 58 (×2), 162, 236* (×2), 349, 382*, 420 (×2). Those marked * are infrared-active. The lowest one's kinetic energy is 77% Se and 19% Bi, and the highest one's 100% O. With the field that a long polar wave brings, the highest frequency in any direction is 508 cm⁻¹, and that vibration's kinetic energy is 93% O."], "on_the_method": {"caveats": ["Our DFT code calculated the response to a field and the vibrations at Γ by perturbation theory in B3LYP, for the relaxed crystal. The field's k-mesh was a little too coarse. So the response is corrected by two thirds of the change that r²SCAN shows from that mesh to a converged one, since HSE06's electronic permittivity changed by about that share in our tests.", "The static permittivity is too unsure to count as a result. A vibration at Γ is imaginary, at 51i cm⁻¹, so in B3LYP the crystal would distort, unless zero-point motion or heat holds it."]}}, "run_times": {"this_calculation": ["Our DFT code, B3LYP DFPT Γ-point phonons with their ground state (5 atoms, 147 k-points): 2.0 h on 16 vCPUs (Intel Xeon).", "Our DFT code, B3LYP single point (5 atoms, 75 k-points): 7 s on 16 vCPUs (AMD EPYC).", "Our DFT code, B3LYP DFPT permittivity and Born charges with their ground state (5 atoms, 75 k-points): 59 s on 16 vCPUs (AMD EPYC).", "Our DFT code, B3LYP DFPT permittivity and Born charges with their ground state (5 atoms, 243 k-points): 2.2 min on 32 vCPUs (Intel Xeon).", "Our DFT code, r²SCAN DFPT permittivity and Born charges with their ground state, 2 runs (5 atoms): 19 s (75 k-points) and 54 s (243 k-points) on 4 vCPUs.", "Our DFT code, r²SCAN DFPT permittivity and Born charges with their ground state (5 atoms, 147 k-points, 1,440-point k-mesh for the field's response in a reduced basis, 4,608-point k-mesh for the sum of the electric susceptibility): 1.8 min on 16 vCPUs (AMD EPYC).", "Together these used 34 vCPU-hours."]}}